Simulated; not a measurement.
{"formula": "Cr6C2N", "space_group": "P-31m", "property": "electric field gradients and quadrupole couplings", "method": {"name": "r²SCAN", "program": "dft", "known_error": "In our tests on 74 crystals, none a known magnet or with a U, 83 quadrupole couplings lay typically 10% from the measured ones, but small ones can be far off, and in four salts with nearly degenerate d orbitals Fe's Mössbauer splittings were mostly 1.6 to 3 times too large."}, "notes": ["The gradients are for atoms at rest. Vzz is the tensor's principal value of largest size. A coupling is the size of eQVzz/h, for the isotope's tabulated quadrupole moment Q (Stone, IAEA, INDC(NDS)-0833, 2021).", "The remaining notes are on the crystal's structure and ground state.", "r²SCAN can give a metal moments that are too large, or that the real one lacks, and can choose the wrong order.", "r²SCAN puts the magnetic metals Cr, Fe and Co too low in energy beside many of their compounds, so this crystal's energy above the hull may be too high."], "caution": "Some of these results are doubtful; see the notes after them.", "structure": {"cell": {"a": 4.893, "c": 4.455}, "sites": [["Cr", "6k", 0.3358, 0, 0.2548], ["C", "2c", "1/3", "2/3", 0], ["N", "1b", 0, 0, 0.5]], "relaxed_in": "r²SCAN", "starting_structure": "a calculated one, made by putting other elements into a structure from the Materials Project or the Crystallography Open Database and relaxing it with the learned potential PET-OMat"}, "values": {"sites": {"Cr": {"Vzz_1e21_V_per_m2": -3.24, "asymmetry": 0.74, "isotope": "53Cr", "quadrupole_coupling_size_MHz": 11.7, "highest_NQR_line_MHz": 6.38}, "C": {"Vzz_1e21_V_per_m2": 0.38, "asymmetry": 0.8}, "N": {"Vzz_1e21_V_per_m2": -0.55, "asymmetry": 0.58, "Vzz_axis": "towards a neighbouring Cr", "isotope": "14N", "quadrupole_coupling_size_MHz": 0.272, "highest_NQR_line_MHz": 0.243}}}, "ground_state": {"method": "r²SCAN", "program": "dft", "energy_above_hull_meV_per_atom": 76, "magnetic_order": "antiferromagnetic"}, "notes_on_the_results": {"notes": ["By Löwdin's projections, N's p orbital along the axis of Vzz holds 1.42 electrons, and the two across it 1.41 each on average. These counts move charge from anions to cations, so they compare only between sites with like neighbours, and to about 0.03 electron. In our tests an imbalance of under 0.2 electron followed the gradient poorly.", "At Cr and C, a coarser mesh of k-points may change the gradient by up to a quarter, or by 0.04 × 10²¹ V/m² where it is small.", "The gradients are those of the magnetic state, whose order, uneven filling of the orbitals or slight distortion can give a site a gradient or an asymmetry that the structure's symmetry forbids. Where it makes a site's atoms differ, the largest is given. Vzz runs from −3.24 to +2.39 at Cr. An NQR line leaves out the hyperfine field of that order, which would split it.", "Where the asymmetry is near 1, Vzz's sign and axis say little.", "The remaining notes are on the crystal's structure and ground state.", "In its magnetic order, a distortion strains the crystal by up to 1.1% and shifts atoms by up to 0.09 Å, which is averaged out in the structure that is given."]}, "run_times": {"this_property": ["r²SCAN single point with electric field gradients, 2 runs (18 atoms, spin-polarised): 42 s (448 k-points) and 99 s (980 k-points) on 16 vCPUs (AMD EPYC).", "r²SCAN single point (18 atoms, 600 k-points, spin-polarised): 1.7 min on 16 vCPUs (AMD EPYC).", "Together these used 65 vCPU-minutes."]}}